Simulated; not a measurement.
{"formula": "MgAu3Zn2", "space_group": "Cmmm", "property": "Mössbauer parameters", "of": {"nucleus": "197Au"}, "method": {"name": "r²SCAN", "program": "dft", "known_error": "Those of linear gold(I) were 11 to 38% too small, and those of square-planar gold(III) up to 1.9 mm/s off, most of all where the measured one is near zero."}, "notes": ["Spin–orbit coupling is left out, which can move the gradients at and beside Au. In our tests it moved some heavy elements' by next to nothing, and Bi's in Bi₂Se₃ by over half.", "The line was fitted to shifts from −1.47 to +2.45 mm/s, so one outside that range may be further off."], "caution": "Some of these results are doubtful; see the notes after them.", "values": {"sites": {"Au1": {"isomer_shift_mm_per_s": null, "quadrupole_splitting_mm_per_s": -0.33, "Vzz_1e21_V_per_m2": -3.11, "asymmetry": 0.13, "Vzz_axis": "along a"}, "Au2": {"isomer_shift_mm_per_s": null, "quadrupole_splitting_mm_per_s": -0.36, "Vzz_1e21_V_per_m2": -3.33, "asymmetry": 0.34, "Vzz_axis": "at 90° to its shortest bond (to Zn)"}}}, "structure": {"cell": {"a": 4.532, "b": 13.562, "c": 6.322}, "sites": [["Mg", "4i", 0, 0.1665, 0], ["Au", "4k", 0, 0, 0.2615], ["Au", "8n", 0, 0.3385, 0.2556], ["Zn", "2b", 0.5, 0, 0], ["Zn", "2c", 0.5, 0, 0.5], ["Zn", "4j", 0, 0.173, 0.5]], "relaxed_in": "r²SCAN", "starting_structure": "a calculated one from the Alexandria database"}, "ground_state": {"method": "r²SCAN", "program": "dft", "energy_above_hull_meV_per_atom": 8, "magnetic_order": "none"}, "notes_on_the_results": {"notes": ["The parameters are for atoms at rest. Velocities are for the γ ray of 77.3 keV. The splitting has the sign of eQVzz, for the ground level's tabulated quadrupole moment Q of +547 mb (Stone, IAEA, INDC(NDS)-0833, 2021). A site's number counts its element's sites in the structure's order.", "At Au1 the isomer shift comes out as +2.41 mm/s.", "At Au1, a coarser mesh of k-points changes the quadrupole splitting by 0.06 mm/s.", "At Au2 the isomer shift comes out as +2.90 mm/s.", "At Au2, a coarser mesh of k-points changes the quadrupole splitting by 0.06 mm/s.", "By Löwdin's projections in the DFT code, Au1's d orbitals hold 9.80 electrons, and dxy + dx²−y² − (dxz + dyz)/2 − dz² is +0.01, with z along the axis of Vzz; Au2's d orbitals hold 9.80 electrons, and dxy + dx²−y² − (dxz + dyz)/2 − dz² is +0.01, with z along the axis of Vzz. These counts move charge from anions to cations, so they compare only between sites with like neighbours, and to about 0.03 electron. A positive imbalance makes Vzz more positive, but uneven p orbitals, which aren't counted, often outweigh it.", "The isomer shift is against a source in Pt, from the density at the nucleus by a straight line that is fitted to the measured shifts of 12 sites. It misses those by nearly a fifth of their range, so the shift isn't given as a value."]}, "run_times": {"this_property": ["r²SCAN single point with electric field gradients (12 atoms, 960 k-points): 76 s on 4 vCPUs (Intel Xeon).", "r²SCAN single point with electric field gradients on a coarser k-mesh as a check (12 atoms, 480 k-points): 31 s on 4 vCPUs (Intel Xeon).", "r²SCAN single point (12 atoms, 480 k-points): 29 s on 16 vCPUs (Intel Xeon).", "Together these used 15 vCPU-minutes."]}}